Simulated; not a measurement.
{"material": "amorphous SrO on GaAs", "family": "amorphous insulators on silicon, germanium and other cubic channels", "design": {"channel": "GaAs", "host": "Sr", "guest": null, "share": 0.2, "nitrogen": 0}, "what": "one periodic stack of amorphous SrO and GaAs(001), with two interfaces", "formula": "Ga48Sr63As40O75", "method": "A stack is periodic, with two abrupt interfaces on GaAs(001), and has no native oxide, interlayer, hydrogen or fixed charge. Both of the channel's faces end in Ga. The insulator has just enough extra anions to take the electrons of the faces' cut bonds. The insulator was melted and quenched between the faces by the learned potential PET-MAD, with every mass set to 25 u, under restraints that keep the channel whole, its back bonds free of anions, the anions apart and the film unpolarised. Then r²SCAN relaxed it for up to about eight steps at one k-point, with the channel's inner planes held, and lined up the two sides by the potentials at their atoms. The insulator's edges are medians over 6 cells of the glass alone, which PET-MAD quenched and r²SCAN relaxed. They are from PBE0 with 1/ε∞ of exact exchange, in one snapshot of PET-MAD's zero-point and 300 K vibrations. The channel's edges are HSE06's at r²SCAN's lattice, with the valence edge raised as spin–orbit coupling raises r²SCAN's. The code is our DFT code, but for the channel's lattice and spin–orbit shift and the glass's ε∞, which are VASP's.", "check_against_measurements": {"summary": "This method failed its check, against internal photoemission from one group on 12 channels and photoemission from seven groups on silicon. Between channels, a change in the insulator's conduction edge over the channel's valence edge was 0.68 eV off (root mean square), where 0.5 was allowed and predicting no change gives 0.70. A change of insulator was 0.69 eV off for electrons, against 0.64, and 0.87 for holes, against 0.92. Without silica, both were about twice as far off as predicting no change. Against internal photoemission, the conduction edges of insulators other than silica lay 0.5 eV too low on silicon, on average, and 0.5 eV too high on germanium. Barriers for holes were 0.7 eV too high on average, and Al₂O₃'s and HfO₂'s on silicon 0.9 to 2.3 eV too high. Nine of the alloy channels weren't compared, SiGe among them. The channel's gap, which the barrier for electrons subtracts, is unchecked, as are the density, the permittivity and the bonds.", "properties": {}}, "caveats": ["The potential feels no long-range field, and it sets where the ions near the interface end up, and so the interface's dipole. Melting eight pairs again in r²SCAN moved their mean barriers by up to 0.7 eV, and the standard errors leave that out.", "A stack has a gap if r²SCAN gives it over 0.3 eV at its one k-point. The others are averaged in, and the mean is unsound if they are the majority.", "By our own rule, a cell is partly crystallised if its cations' strongest Bragg peak is over half a perfect crystal's. Glassy ones have 0.15 to 0.4 of it, and some lie between.", "The hybrid's gaps of these glasses can miss those of real films by about 2 eV either way. Silica's is 9.9 eV against a measured 8.9 (Afanas'ev and Stesmans, 2000)."], "this_stack": {"electron_barrier_ev": 1.466, "hole_barrier_ev": 1.428, "r2scan_gap_at_one_k_point_ev": 0.053}, "mean_of_all_stacks": {"electron_barrier_ev": 1.093, "hole_barrier_ev": 1.801, "percent_with_a_gap": 80.0}, "partly_crystallised": false, "strongest_bragg_peak_of_the_cations": 0.245, "mean_atom_of_the_channel_faces": {"bonds_to_insulator_anions": 1.875, "bonds_to_insulator_cations": 0.0, "bonds_along_the_face": 0.125, "share_with_under_four_bonds": 0.0}, "largest_force_left_ev_angstrom": 0.339, "quench_ps": 13.8, "structure_from_learned_potential": {"lattice_angstrom": [[11.336, 0.0, 0.0], [0.0, 11.336, 0.0], [0.0, 0.0, 38.65]], "sites_fractional": [["Ga", 0.985, 0.9935, 0.3608], ["Ga", 0.2915, 0.2758, 0.3708], ["Ga", 0.0187, 0.5301, 0.37], ["Ga", 0.2313, 0.7231, 0.363], ["Ga", 0.5446, 0.05, 0.3651], ["Ga", 0.7069, 0.2039, 0.3684], ["Ga", 0.4936, 0.4929, 0.3625], ["Ga", 0.775, 0.7816, 0.3751], ["As", 0.1289, 0.3773, 0.3339], ["As", 0.3794, 0.1303, 0.3303], ["As", 0.1245, 0.8719, 0.328], ["As", 0.3748, 0.6233, 0.3265], ["As", 0.6328, 0.3715, 0.3308], ["As", 0.8698, 0.1339, 0.3288], ["As", 0.6273, 0.8756, 0.333], ["As", 0.8735, 0.6345, 0.334], ["Ga", 0.0035, 0.2555, 0.2947], ["Ga", 0.2519, 0.0016, 0.2937], ["Ga", 0.9965, 0.7491, 0.2932], ["Ga", 0.2477, 0.496, 0.2932], ["Ga", 0.503, 0.254, 0.2932], ["Ga", 0.7502, 0.9982, 0.2941], ["Ga", 0.5033, 0.7548, 0.294], ["Ga", 0.7536, 0.5033, 0.2953], ["As", 0.125, 0.125, 0.2566], ["As", 0.375, 0.375, 0.2566], ["As", 0.125, 0.625, 0.2566], ["As", 0.375, 0.875, 0.2566], ["As", 0.625, 0.125, 0.2566], ["As", 0.875, 0.375, 0.2566], ["As", 0.625, 0.625, 0.2566], ["As", 0.875, 0.875, 0.2566], ["Ga", 0.0, 0.0, 0.22], ["Ga", 0.25, 0.25, 0.22], ["Ga", 0.0, 0.5, 0.22], ["Ga", 0.25, 0.75, 0.22], ["Ga", 0.5, 0.0, 0.22], ["Ga", 0.75, 0.25, 0.22], ["Ga", 0.5, 0.5, 0.22], ["Ga", 0.75, 0.75, 0.22], ["As", 0.125, 0.375, 0.1833], ["As", 0.375, 0.125, 0.1833], ["As", 0.125, 0.875, 0.1833], ["As", 0.375, 0.625, 0.1833], ["As", 0.625, 0.375, 0.1833], ["As", 0.875, 0.125, 0.1833], ["As", 0.625, 0.875, 0.1833], ["As", 0.875, 0.625, 0.1833], ["Ga", 0.0, 0.25, 0.1467], ["Ga", 0.25, 0.0, 0.1467], ["Ga", 0.0, 0.75, 0.1467], ["Ga", 0.25, 0.5, 0.1467], ["Ga", 0.5, 0.25, 0.1467], ["Ga", 0.75, 0.0, 0.1467], ["Ga", 0.5, 0.75, 0.1467], ["Ga", 0.75, 0.5, 0.1467], ["As", 0.125, 0.125, 0.11], ["As", 0.375, 0.375, 0.11], ["As", 0.125, 0.625, 0.11], ["As", 0.375, 0.875, 0.11], ["As", 0.625, 0.125, 0.11], ["As", 0.875, 0.375, 0.11], ["As", 0.625, 0.625, 0.11], ["As", 0.875, 0.875, 0.11], ["Ga", 0.0002, 0.9979, 0.0732], ["Ga", 0.2531, 0.2478, 0.073], ["Ga", 0.9997, 0.5005, 0.0727], ["Ga", 0.2506, 0.7526, 0.0736], ["Ga", 0.5014, 0.0019, 0.0724], ["Ga", 0.7443, 0.2549, 0.0724], ["Ga", 0.5003, 0.4999, 0.0722], ["Ga", 0.7517, 0.7503, 0.0722], ["As", 0.1284, 0.373, 0.0369], ["As", 0.3824, 0.1308, 0.0341], ["As", 0.1261, 0.8742, 0.0346], ["As", 0.3836, 0.6365, 0.0372], ["As", 0.6219, 0.3802, 0.0307], ["As", 0.8699, 0.1235, 0.0378], ["As", 0.6303, 0.8796, 0.0344], ["As", 0.8795, 0.629, 0.0339], ["Ga", 0.9763, 0.2632, 0.0033], ["Ga", 0.2734, 0.9822, 0.0005], ["Ga", 0.0362, 0.7216, 0.9962], ["Ga", 0.2462, 0.5202, 0.0047], ["Ga", 0.5189, 0.2372, 0.9913], ["Ga", 0.7338, 0.0275, 0.9975], ["Ga", 0.489, 0.7762, 0.9971], ["Ga", 0.7747, 0.4882, 0.9956], ["Sr", 0.5472, 0.7645, 0.8907], ["Sr", 0.1786, 0.3445, 0.5234], ["O", 0.0254, 0.2107, 0.9608], ["Sr", 0.0215, 0.9964, 0.9593], ["Sr", 0.9197, 0.1245, 0.6723], ["O", 0.8065, 0.9797, 0.9573], ["O", 0.992, 0.9144, 0.6655], ["O", 0.795, 0.2188, 0.802], ["Sr", 0.7969, 0.4823, 0.6629], ["Sr", 0.4724, 0.5569, 0.8234], ["O", 0.9857, 0.7854, 0.9559], ["Sr", 0.2739, 0.8403, 0.5944], ["O", 0.6192, 0.1183, 0.976], ["O", 0.5259, 0.366, 0.8484], ["O", 0.2192, 0.2925, 0.5851], ["Sr", 0.7745, 0.7136, 0.4857], ["Sr", 0.2274, 0.7601, 0.7539], ["O", 0.201, 0.9292, 0.4597], ["Sr", 0.7172, 0.4632, 0.8633], ["Sr", 0.6558, 0.7761, 0.6701], ["Sr", 0.114, 0.0973, 0.4885], ["Sr", 0.2079, 0.7233, 0.4503], ["O", 0.5887, 0.0826, 0.7674], ["O", 0.0603, 0.0487, 0.3986], ["O", 0.5817, 0.5575, 0.6763], ["O", 0.8695, 0.0352, 0.473], ["O", 0.6512, 0.6648, 0.8457], ["O", 0.0605, 0.8753, 0.5787], ["Sr", 0.5346, 0.4913, 0.6128], ["Sr", 0.4969, 0.0086, 0.6392], ["Sr", 0.6398, 0.4172, 0.5211], ["Sr", 0.3971, 0.6083, 0.519], ["O", 0.758, 0.8042, 0.5426], ["Sr", 0.5148, 0.347, 0.686], ["Sr", 0.5889, 0.2732, 0.7972], ["Sr", 0.7765, 0.7601, 0.961], ["O", 0.0197, 0.2022, 0.5348], ["Sr", 0.8007, 0.613, 0.5774], ["Sr", 0.1888, 0.9617, 0.6796], ["O", 0.2109, 0.5469, 0.4904], ["Sr", 0.4187, 0.994, 0.7393], ["O", 0.4572, 0.1307, 0.6919], ["O", 0.8849, 0.0488, 0.7375], ["O", 0.4805, 0.7949, 0.6296], ["Sr", 0.2298, 0.27, 0.9597], ["O", 0.2885, 0.0411, 0.6184], ["Sr", 0.7143, 0.1215, 0.9155], ["O", 0.4948, 0.2798, 0.6209], ["Sr", 0.5618, 0.8037, 0.5718], ["O", 0.3865, 0.3959, 0.3837], ["O", 0.8102, 0.7072, 0.6317], ["Sr", 0.4468, 0.0261, 0.9409], ["O", 0.1303, 0.6296, 0.3891], ["O", 0.0, 0.5235, 0.5602], ["O", 0.7868, 0.4896, 0.4796], ["O", 0.3071, 0.1437, 0.5108], ["Sr", 0.7692, 0.0208, 0.7873], ["O", 0.4576, 0.2592, 0.9465], ["O", 0.7574, 0.2401, 0.4124], ["Sr", 0.0054, 0.5098, 0.4676], ["O", 0.5527, 0.5604, 0.4013], ["Sr", 0.0831, 0.1482, 0.7453], ["O", 0.4204, 0.7083, 0.4648], ["Sr", 0.9373, 0.8314, 0.7262], ["Sr", 0.0917, 0.533, 0.7985], ["Sr", 0.7986, 0.6505, 0.7957], ["O", 0.6393, 0.4785, 0.777], ["O", 0.738, 0.4236, 0.6057], ["O", 0.4719, 0.3918, 0.4847], ["Sr", 0.2685, 0.0016, 0.4039], ["O", 0.0062, 0.4904, 0.6584], ["Sr", 0.144, 0.4715, 0.611], ["O", 0.8932, 0.4798, 0.8255], ["O", 0.8758, 0.3712, 0.9854], ["O", 0.9028, 0.1408, 0.6103], ["O", 0.1572, 0.7023, 0.6981], ["O", 0.5598, 0.7311, 0.9563], ["Sr", 0.7024, 0.028, 0.4338], ["O", 0.0541, 0.2988, 0.4673], ["Sr", 0.3922, 0.9244, 0.4942], ["O", 0.5752, 0.9744, 0.8971], ["O", 0.4945, 0.0011, 0.4078], ["Sr", 0.7165, 0.0256, 0.5284], ["Sr", 0.1348, 0.4743, 0.7059], ["Sr", 0.9087, 0.3225, 0.575], ["Sr", 0.6862, 0.1991, 0.6053], ["Sr", 0.4374, 0.1965, 0.4649], ["O", 0.3155, 0.4368, 0.6732], ["O", 0.0448, 0.3661, 0.7589], ["O", 0.7391, 0.2431, 0.5408], ["O", 0.3094, 0.7946, 0.3972], ["Sr", 0.5242, 0.5222, 0.9529], ["O", 0.3763, 0.8753, 0.9808], ["Sr", 0.9531, 0.3836, 0.9283], ["Sr", 0.7355, 0.4594, 0.4197], ["O", 0.1342, 0.6061, 0.9809], ["O", 0.827, 0.2871, 0.8889], ["O", 0.5725, 0.0294, 0.5773], ["O", 0.9867, 0.7233, 0.4781], ["O", 0.9462, 0.4607, 0.4063], ["Sr", 0.8635, 0.915, 0.6132], ["Sr", 0.6746, 0.1029, 0.7096], ["Sr", 0.0935, 0.0935, 0.5856], ["O", 0.7313, 0.7674, 0.421], ["O", 0.8741, 0.9046, 0.3836], ["O", 0.7411, 0.3005, 0.6984], ["Sr", 0.2247, 0.586, 0.9238], ["Sr", 0.3944, 0.1654, 0.5708], ["Sr", 0.0353, 0.7068, 0.6467], ["O", 0.222, 0.658, 0.6167], ["O", 0.3246, 0.4659, 0.9667], ["Sr", 0.9772, 0.8961, 0.4406], ["O", 0.2571, 0.2175, 0.4134], ["O", 0.5748, 0.5812, 0.5569], ["O", 0.7444, 0.5422, 0.9513], ["Sr", 0.8292, 0.3635, 0.7563], ["O", 0.7063, 0.9954, 0.6563], ["O", 0.1665, 0.3918, 0.9061], ["Sr", 0.0716, 0.713, 0.5378], ["Sr", 0.3554, 0.6613, 0.6687], ["Sr", 0.5119, 0.7693, 0.4132], ["O", 0.7404, 0.7494, 0.7369], ["Sr", 0.379, 0.4944, 0.4411], ["Sr", 0.2868, 0.2357, 0.6506], ["Sr", 0.3847, 0.3591, 0.8916], ["O", 0.4227, 0.5702, 0.897], ["Sr", 0.9414, 0.287, 0.8383], ["O", 0.3659, 0.7997, 0.5413], ["O", 0.3009, 0.5948, 0.7899], ["Sr", 0.8656, 0.2413, 0.4898], ["Sr", 0.031, 0.2562, 0.4091], ["O", 0.1211, 0.1651, 0.6855], ["O", 0.5749, 0.0382, 0.4822], ["Sr", 0.5627, 0.6343, 0.7369], ["O", 0.233, 0.0521, 0.9589], ["O", 0.4289, 0.792, 0.7184], ["O", 0.0048, 0.7029, 0.7745], ["O", 0.2058, 0.9749, 0.743]]}, "structure_after_r2scan": {"lattice_angstrom": [[11.336, 0.0, 0.0], [0.0, 11.336, 0.0], [0.0, 0.0, 38.65]], "sites_fractional": [["Ga", 0.9814, 0.9879, 0.3624], ["Ga", 0.2915, 0.2681, 0.3714], ["Ga", 0.015, 0.5222, 0.3719], ["Ga", 0.2291, 0.718, 0.3637], ["Ga", 0.5371, 0.0446, 0.3665], ["Ga", 0.7035, 0.1916, 0.3702], ["Ga", 0.4923, 0.4878, 0.3647], ["Ga", 0.7667, 0.7762, 0.3746], ["As", 0.128, 0.3739, 0.334], ["As", 0.3773, 0.1259, 0.3295], ["As", 0.1239, 0.87, 0.3286], ["As", 0.3754, 0.6195, 0.3275], ["As", 0.6328, 0.3671, 0.3318], ["As", 0.8697, 0.1312, 0.3293], ["As", 0.6232, 0.8727, 0.3322], ["As", 0.8703, 0.6288, 0.3343], ["Ga", 0.0023, 0.2539, 0.295], ["Ga", 0.2492, 0.9992, 0.2937], ["Ga", 0.9946, 0.7467, 0.2942], ["Ga", 0.2467, 0.4944, 0.2939], ["Ga", 0.5022, 0.2527, 0.2938], ["Ga", 0.7491, 0.9968, 0.2946], ["Ga", 0.5004, 0.7515, 0.2941], ["Ga", 0.7507, 0.5, 0.2956], ["As", 0.125, 0.125, 0.2566], ["As", 0.375, 0.375, 0.2566], ["As", 0.125, 0.625, 0.2566], ["As", 0.375, 0.875, 0.2566], ["As", 0.625, 0.125, 0.2566], ["As", 0.875, 0.375, 0.2566], ["As", 0.625, 0.625, 0.2566], ["As", 0.875, 0.875, 0.2566], ["Ga", 0.0, 0.0, 0.22], ["Ga", 0.25, 0.25, 0.22], ["Ga", 0.0, 0.5, 0.22], ["Ga", 0.25, 0.75, 0.22], ["Ga", 0.5, 0.0, 0.22], ["Ga", 0.75, 0.25, 0.22], ["Ga", 0.5, 0.5, 0.22], ["Ga", 0.75, 0.75, 0.22], ["As", 0.125, 0.375, 0.1833], ["As", 0.375, 0.125, 0.1833], ["As", 0.125, 0.875, 0.1833], ["As", 0.375, 0.625, 0.1833], ["As", 0.625, 0.375, 0.1833], ["As", 0.875, 0.125, 0.1833], ["As", 0.625, 0.875, 0.1833], ["As", 0.875, 0.625, 0.1833], ["Ga", 0.0, 0.25, 0.1467], ["Ga", 0.25, 0.0, 0.1467], ["Ga", 0.0, 0.75, 0.1467], ["Ga", 0.25, 0.5, 0.1467], ["Ga", 0.5, 0.25, 0.1467], ["Ga", 0.75, 0.0, 0.1467], ["Ga", 0.5, 0.75, 0.1467], ["Ga", 0.75, 0.5, 0.1467], ["As", 0.125, 0.125, 0.11], ["As", 0.375, 0.375, 0.11], ["As", 0.125, 0.625, 0.11], ["As", 0.375, 0.875, 0.11], ["As", 0.625, 0.125, 0.11], ["As", 0.875, 0.375, 0.11], ["As", 0.625, 0.625, 0.11], ["As", 0.875, 0.875, 0.11], ["Ga", 0.0005, 0.9975, 0.0734], ["Ga", 0.2526, 0.2483, 0.0733], ["Ga", 0.9999, 0.5, 0.0731], ["Ga", 0.2506, 0.7523, 0.0736], ["Ga", 0.5022, 0.0004, 0.0724], ["Ga", 0.744, 0.2546, 0.0726], ["Ga", 0.5017, 0.498, 0.0723], ["Ga", 0.7522, 0.7498, 0.0726], ["As", 0.1263, 0.3716, 0.0377], ["As", 0.381, 0.13, 0.0351], ["As", 0.1238, 0.8729, 0.0352], ["As", 0.3833, 0.6338, 0.0381], ["As", 0.6216, 0.377, 0.0314], ["As", 0.8692, 0.1225, 0.0388], ["As", 0.6308, 0.8763, 0.035], ["As", 0.8797, 0.628, 0.0353], ["Ga", 0.9741, 0.2615, 0.0037], ["Ga", 0.272, 0.9814, 0.0017], ["Ga", 0.0321, 0.7197, 0.9966], ["Ga", 0.2448, 0.5183, 0.0057], ["Ga", 0.5176, 0.2315, 0.9921], ["Ga", 0.7353, 0.0248, 0.9984], ["Ga", 0.488, 0.7705, 0.9981], ["Ga", 0.7756, 0.4871, 0.9975], ["Sr", 0.5455, 0.7474, 0.8894], ["Sr", 0.1969, 0.3105, 0.5173], ["O", 0.0237, 0.2043, 0.9621], ["Sr", 0.0235, 0.9916, 0.9582], ["Sr", 0.9128, 0.1443, 0.6715], ["O", 0.8089, 0.9776, 0.9587], ["O", 0.9992, 0.8853, 0.671], ["O", 0.7604, 0.2229, 0.8069], ["Sr", 0.7867, 0.4543, 0.6613], ["Sr", 0.4513, 0.5422, 0.8252], ["O", 0.981, 0.7813, 0.9563], ["Sr", 0.2538, 0.817, 0.5969], ["O", 0.6189, 0.1136, 0.9774], ["O", 0.495, 0.3414, 0.8455], ["O", 0.2252, 0.2875, 0.5818], ["Sr", 0.7557, 0.6835, 0.4832], ["Sr", 0.2183, 0.7366, 0.7542], ["O", 0.1872, 0.9011, 0.4604], ["Sr", 0.702, 0.4174, 0.8495], ["Sr", 0.6476, 0.7453, 0.6693], ["Sr", 0.094, 0.067, 0.4882], ["Sr", 0.1976, 0.6959, 0.4502], ["O", 0.5793, 0.0537, 0.7703], ["O", 0.052, 0.0356, 0.4018], ["O", 0.5764, 0.5238, 0.6741], ["O", 0.8628, 0.0089, 0.4748], ["O", 0.6378, 0.6402, 0.8449], ["O", 0.0499, 0.8748, 0.5781], ["Sr", 0.5192, 0.4547, 0.6131], ["Sr", 0.491, 0.9884, 0.6394], ["Sr", 0.625, 0.3908, 0.522], ["Sr", 0.3783, 0.5869, 0.522], ["O", 0.7695, 0.7682, 0.541], ["Sr", 0.512, 0.3034, 0.6845], ["Sr", 0.5495, 0.2509, 0.7934], ["Sr", 0.77, 0.7599, 0.9583], ["O", 0.0143, 0.1888, 0.5338], ["Sr", 0.78, 0.588, 0.5791], ["Sr", 0.1867, 0.9697, 0.679], ["O", 0.2097, 0.5124, 0.4863], ["Sr", 0.418, 0.9561, 0.7406], ["O", 0.4606, 0.0914, 0.6945], ["O", 0.8703, 0.0325, 0.7448], ["O", 0.4677, 0.7731, 0.6313], ["Sr", 0.2279, 0.2655, 0.9613], ["O", 0.2783, 0.0254, 0.6176], ["Sr", 0.7169, 0.1136, 0.9156], ["O", 0.4881, 0.2386, 0.6219], ["Sr", 0.5512, 0.7794, 0.5736], ["O", 0.3846, 0.3886, 0.3843], ["O", 0.8112, 0.6788, 0.6344], ["Sr", 0.4506, 0.0159, 0.9417], ["O", 0.122, 0.6289, 0.3883], ["O", 0.9719, 0.5159, 0.5577], ["O", 0.7708, 0.4621, 0.4796], ["O", 0.2965, 0.1089, 0.51], ["Sr", 0.7549, 0.0202, 0.796], ["O", 0.4554, 0.2526, 0.9478], ["O", 0.7527, 0.223, 0.4146], ["Sr", 0.9968, 0.4848, 0.4745], ["O", 0.554, 0.5489, 0.404], ["Sr", 0.0715, 0.117, 0.7481], ["O", 0.4136, 0.6845, 0.4677], ["Sr", 0.9147, 0.8258, 0.7287], ["Sr", 0.0711, 0.5272, 0.7903], ["Sr", 0.779, 0.6419, 0.7952], ["O", 0.6196, 0.4531, 0.779], ["O", 0.7234, 0.3926, 0.6051], ["O", 0.4496, 0.3543, 0.4898], ["Sr", 0.2589, 0.9861, 0.4056], ["O", 0.9998, 0.4362, 0.6537], ["Sr", 0.1202, 0.4663, 0.6024], ["O", 0.8822, 0.4683, 0.8179], ["O", 0.8783, 0.373, 0.9859], ["O", 0.9014, 0.1256, 0.6111], ["O", 0.1427, 0.6204, 0.7083], ["O", 0.5512, 0.725, 0.9567], ["Sr", 0.6976, 0.0031, 0.4343], ["O", 0.0457, 0.2718, 0.4675], ["Sr", 0.3771, 0.8958, 0.4962], ["O", 0.5849, 0.957, 0.8991], ["O", 0.4865, 0.9961, 0.4089], ["Sr", 0.7145, 0.9925, 0.5279], ["Sr", 0.1294, 0.4011, 0.7024], ["Sr", 0.8972, 0.305, 0.5725], ["Sr", 0.6825, 0.1675, 0.6031], ["Sr", 0.4331, 0.1622, 0.4645], ["O", 0.323, 0.4031, 0.6743], ["O", 0.0286, 0.3226, 0.7657], ["O", 0.7313, 0.2155, 0.5397], ["O", 0.307, 0.7818, 0.3991], ["Sr", 0.5225, 0.5139, 0.9521], ["O", 0.379, 0.8765, 0.9841], ["Sr", 0.9485, 0.3719, 0.9265], ["Sr", 0.7372, 0.4416, 0.4186], ["O", 0.1355, 0.608, 0.9825], ["O", 0.8292, 0.2733, 0.8861], ["O", 0.568, 0.0008, 0.5769], ["O", 0.9694, 0.6977, 0.4758], ["O", 0.9485, 0.4501, 0.4085], ["Sr", 0.8732, 0.8941, 0.6205], ["Sr", 0.6757, 0.0676, 0.712], ["Sr", 0.0879, 0.0814, 0.5829], ["O", 0.7251, 0.7654, 0.4208], ["O", 0.8655, 0.8991, 0.3823], ["O", 0.7422, 0.2706, 0.6986], ["Sr", 0.22, 0.578, 0.9242], ["Sr", 0.3941, 0.1319, 0.5681], ["Sr", 0.0244, 0.6651, 0.6588], ["O", 0.1974, 0.641, 0.6245], ["O", 0.3231, 0.4616, 0.9682], ["Sr", 0.9652, 0.8688, 0.4391], ["O", 0.2555, 0.2048, 0.413], ["O", 0.5587, 0.5561, 0.5584], ["O", 0.7378, 0.5446, 0.955], ["Sr", 0.8103, 0.3453, 0.7575], ["O", 0.7034, 0.9671, 0.6578], ["O", 0.1615, 0.3833, 0.9094], ["Sr", 0.0034, 0.7254, 0.5379], ["Sr", 0.3418, 0.6238, 0.6714], ["Sr", 0.5047, 0.7551, 0.4164], ["O", 0.729, 0.712, 0.7328], ["Sr", 0.3792, 0.4704, 0.4443], ["Sr", 0.2752, 0.2291, 0.642], ["Sr", 0.3738, 0.3483, 0.8926], ["O", 0.4152, 0.5599, 0.8973], ["Sr", 0.9433, 0.2802, 0.8318], ["O", 0.3607, 0.778, 0.5454], ["O", 0.2723, 0.5908, 0.7983], ["Sr", 0.8521, 0.2194, 0.4875], ["Sr", 0.0333, 0.2455, 0.409], ["O", 0.1144, 0.1682, 0.6883], ["O", 0.567, 0.0019, 0.4831], ["Sr", 0.5551, 0.5938, 0.7344], ["O", 0.2339, 0.0469, 0.9594], ["O", 0.4125, 0.7488, 0.7222], ["O", 0.9778, 0.7118, 0.778], ["O", 0.205, 0.9529, 0.7419]]}, "definitions": "The barrier for holes is the channel's valence edge less the insulator's, and that for electrons is the insulator's conduction edge less the channel's. By our own rule, the glass's valence edge passes over one filled level for every 20 anions, which in oxides usually puts it 0.2 to 0.7 eV under the highest, and with nitrogen can put it further. Its conduction edge passes over up to as many empty levels that are spread over fewer than ten atoms.", "run_times": ["r²SCAN and HSE06 on the channel's crystal in our DFT code (8 atoms): 46 s on 16 vCPUs (Intel Xeon).", "melt, quench and vibrations of the glass with PET-MAD, 6 runs (100 atoms): 852 to 1,405 s each on 4 vCPUs (AMD EPYC, Intel Xeon).", "r²SCAN relaxation of the glass in our DFT code, 6 runs (100 atoms): 129 to 1,080 s each on 16 vCPUs (AMD EPYC, Intel Xeon).", "levels of the glass in our DFT code, once with HSE06 and twice with dielectric-dependent PBE0, 6 runs (100 atoms): 289 to 394 s each on 16 vCPUs (AMD EPYC, Intel Xeon).", "melt and quench of the insulator on the channel with PET-MAD, 10 runs (226 atoms): 656 to 1,716 s each on 16 vCPUs (AMD EPYC, Intel Xeon).", "r²SCAN relaxation of the stack in our DFT code, 10 runs (226 atoms): 315 to 795 s each on 16 vCPUs (Intel Xeon)."]}